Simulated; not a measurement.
{"formula": "EuB12H12", "space_group": "P31c", "property": "band gap", "method": {"name": "HSE06, without phonons or spin–orbit coupling", "program": "our DFT code", "known_error": "In our tests on three rock-salt chalcogenides of divalent europium, HSE06's gap was 1 to 1.5 eV narrower than the measured one, and we have no test on its other compounds."}, "notes": ["With divalent europium this gap depends on the code: VASP's is usually about 0.3 eV narrower than our DFT code's.", "HSE06 with spin–orbit coupling isn't set up here for magnets.", "The remaining notes are on the crystal's structure and ground state.", "r²SCAN can make the volume of a compound of divalent Eu 5% too small.", "r²SCAN puts europium's filled 4f states too high, so the real gap may be much wider than r²SCAN's.", "r²SCAN can choose the wrong magnetic order, or give one to a crystal that really has none."], "caution": "The crystal's structure or ground state is in some doubt; see the notes after the results.", "values": {"band_gap_eV": 4.66, "gap_type": "direct", "valence_top_at": "M", "conduction_bottom_at": "M", "least_direct_gap_eV": 4.66, "band_gap_with_spin_orbit_eV": null}, "structure": {"cell": {"a": 6.984, "c": 11.364}, "sites": [["Eu", "2b", "1/3", "2/3", -0.0022], ["B", "6c", 0.07, 0.4718, 0.3413], ["B", "6c", 0.1364, 0.7345, 0.3978], ["B", "6c", 0.1706, 0.5447, 0.4868], ["B", "6c", 0.2126, 0.7097, 0.2519], ["H", "6c", -0.0016, 0.7826, 0.4196], ["H", "6c", 0.0585, 0.4575, 0.5715], ["H", "6c", 0.1163, 0.4503, 0.8177], ["H", "6c", 0.1265, 0.7415, 0.1686]], "relaxed_in": "r²SCAN", "starting_structure": "a guess, made by putting other elements into another crystal's structure, and relaxing or resizing it with learned potentials"}, "ground_state": {"method": "r²SCAN", "program": "our DFT code", "energy_above_hull_meV_per_atom": 0, "band_gap_eV": 2.48, "magnetic_order": "ferromagnetic", "kind_of_order_is_decided_in_this_method": false}, "notes_on_the_results": {"notes": ["Both edges belong to the majority spin.", "The remaining notes are on the crystal's structure and ground state.", "The magnetic order is undecided, since the lowest states are too close to rank with confidence.", "The gap depends on the order: in r²SCAN and on the same k-points, another state, with opposed spins and no net moment, has a gap that is 0.07 eV wider."]}, "run_times": {"this_property": ["Our DFT code, HSE06 single point with band energies (50 atoms, 18 k-points, bands at 3 k-points, spin-polarised): 2.9 min on 16 vCPUs (Intel Xeon)."]}}